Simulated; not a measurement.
{"formula": "PbO", "space_group": "Pnma", "property": "Seebeck coefficient against doping and temperature", "of": {"carriers": "holes"}, "method": {"name": "Boltzmann equation at a constant relaxation time, on HSE06's bands with spin–orbit coupling, as our own script fitted them to its levels and r²SCAN's", "program": "The DFT code and BoltzTraP2 26.3.1", "known_error": "In our only tests with gaps over 1 eV in r²SCAN, on three oxides and TiCoSb, whose gaps reach 2.2 eV, it fell short of all 14 measured coefficients, typically by a third. Our checks add no k-points between the lines that a note describes, so a value can occasionally be off by several times what they show, above all where many bands cross near an edge, as in a supercell."}, "notes": ["Each mass is that of one parabolic band with as many holes and the same conductivity or Seebeck coefficient.", "The values without an axis are for grains of all orientations side by side.", "While one sign of carrier conducts, the coefficient depends on how the relaxation time changes with energy, and not on its length. The second set of values has scattering in proportion to the density of states, which in doped crystals missed measurements by more, nearly always falling short, and sometimes had the wrong sign.", "Doping only moves the Fermi level in the static crystal's bands, which is crude at 10²¹ per cm³. Phonon drag and polarons are left out, and whether the crystal can be so doped or so heated isn't calculated.", "The remaining notes are on the crystal's structure and ground state.", "The gap in r²SCAN+rVV10 is typically 20 to 30% too narrow, by our tests.", "With spin–orbit coupling a gap in r²SCAN+rVV10 is usually too narrow, so it needn't be nearer the real one than the gap without."], "caution": "The crystal's structure or ground state is in some doubt; see the notes after the results.", "structure": {"cell": {"a": 12.053, "b": 3.495, "c": 3.567}, "sites": [["Pb", "4c", 0.1353, 0.25, 0.2416], ["O", "4c", 0.3175, 0.25, 0.1539]], "relaxed_in": "r²SCAN+rVV10", "starting_structure": "a calculated one from the Open Quantum Materials Database"}, "values": {"net_doping_per_cm3": [1e+18, 1e+19, 1e+20, 1e+21], "seebeck_coefficient_microvolt_per_K": {"300 K": [570, 372, 186, 75], "600 K": [684, 486, 294, 148], "900 K": [765, 567, 372, 200]}, "seebeck_coefficient_with_scattering_by_density_of_states_microvolt_per_K": {"300 K": [520, 324, 141, 11], "600 K": [606, 408, 214, 53], "900 K": [665, 467, 272, 100]}, "seebeck_coefficient_by_axis_microvolt_per_K": {"a": {"300 K": [573, 376, 189, 72], "600 K": [680, 482, 290, 134], "900 K": [751, 553, 357, 182]}, "b": {"300 K": [566, 369, 182, 86], "600 K": [697, 499, 309, 180], "900 K": [798, 600, 406, 237]}, "c": {"300 K": [565, 368, 182, 76], "600 K": [682, 484, 293, 154], "900 K": [767, 569, 374, 205]}}, "conductivity_over_relaxation_time_1e18_per_ohm_m_s": {"300 K": [0.017, 0.17, 1.7, 15], "600 K": [0.016, 0.16, 1.6, 15], "900 K": [0.015, 0.15, 1.5, 14]}, "conductivity_over_relaxation_time_by_axis_1e18_per_ohm_m_s": {"a": {"300 K": [0.029, 0.29, 2.9, 27], "600 K": [0.027, 0.27, 2.7, 25], "900 K": [0.024, 0.24, 2.4, 22]}, "b": {"300 K": [0.0098, 0.098, 0.96, 8.2], "600 K": [0.0094, 0.094, 0.93, 9.3], "900 K": [0.0096, 0.096, 0.96, 9.8]}, "c": {"300 K": [0.013, 0.13, 1.3, 10], "600 K": [0.012, 0.12, 1.2, 11], "900 K": [0.011, 0.11, 1.1, 10]}}, "fermi_level_below_the_valence_band_top_eV": {"300 K": [-0.11, -0.04, 0.03, 0.18], "600 K": [-0.27, -0.15, -0.02, 0.15], "900 K": [-0.47, -0.29, -0.11, 0.11]}, "conductivity_mass_in_electron_masses": {"300 K": [1.6, 1.6, 1.7, 1.8], "600 K": [1.7, 1.7, 1.8, 1.9], "900 K": [1.9, 1.9, 1.9, 2.0]}, "seebeck_mass_in_electron_masses": {"300 K": [1.8, 1.8, 1.8, 2.6], "600 K": [2.2, 2.2, 2.3, 3.0], "900 K": [2.7, 2.7, 2.8, 3.2]}, "highest_power_factor_over_relaxation_time_1e10_W_per_m_K2_s": {"300 K": 8.7, "600 K": 33, "900 K": 56}, "doping_at_that_power_factor_per_cm3": {"300 K": 1e+21, "600 K": 1e+21, "900 K": 1e+21}, "seebeck_coefficient_at_that_power_factor_microvolt_per_K": {"300 K": 75, "600 K": 148, "900 K": 200}, "with_a_coefficient_of_at_least_100_microvolt_per_K": {"highest_power_factor_over_relaxation_time_1e10_W_per_m_K2_s": {"300 K": 6.5}, "doping_at_that_power_factor_per_cm3": {"300 K": 3e+20}, "seebeck_coefficient_at_that_power_factor_microvolt_per_K": {"300 K": 111}}, "gap_of_these_bands_eV": 2.43}, "ground_state": {"method": "r²SCAN+rVV10", "program": "dft", "energy_above_hull_meV_per_atom": 35, "magnetic_order": "none"}, "notes_on_the_results": {"notes": ["The bands are r²SCAN's, corrected by a fit to HSE06's own levels at 54 k-points. Near the edges the fit misses a point that is left out of it by about 5 meV, on average.", "The bands have a gap of 2.43 eV, against a gap of 1.98 eV in r²SCAN with spin–orbit coupling.", "The sums count the calculated bands' states within 1.2 eV of the band edges, with BoltzTraP2's limit on the Fermi function's argument (fd._FD_XMAX) set to 60. For the second set, our script finds the mean squared velocity at each energy in bins of 0.005 meV, on up to eight randomly shifted k-meshes.", "BoltzTraP2 interpolated the bands from 1,762 k-points that symmetry leaves distinct, and misses further points near the edges by about 1 meV. The crystal's lattice planes lie up to 12.1 Å apart, so each k-point near a band edge was put on a line of 16 across the zone, at right angles to those planes. As a check, the sums were repeated with lines of half as many, and with a Fourier series that is smoother from one line to the next, each time with other random shifts. That changes the given tables of Seebeck coefficients and conductivities by 3% or less, with a coefficient's size taken as at least 86 μV/K and at most 500.", "The highest power factor is sought among the dopings of 10¹⁷ to 10²¹ per cm³ that give the coefficient the carriers' own sign, and leave the Fermi level within 0.5 eV of the gap. At 300, 600 and 900 K it is still rising at one of those limits. At 300 K its coefficient is under 100 μV/K in size, so the carriers' own conduction of heat would leave a poor thermoelectric.", "The remaining notes are on the crystal's structure and ground state.", "The crystal lies 35 meV per atom above another structure of this formula, a measured one (COD 9012701) in space group P4/nmm."]}, "run_times": {"this_property": ["r²SCAN single point, 2 runs (8 atoms): 8 s (80 k-points) and 11 s (256 k-points) on 4 vCPUs (AMD EPYC).", "r²SCAN single point with band energies, 3 runs (8 atoms, 80 k-points): from 7 s (bands at 17 k-points) to 14 s (bands at 99 k-points) on 4 vCPUs (AMD EPYC), summing to 29 s.", "r²SCAN+SOC single point with band energies, 6 runs (8 atoms, 80 k-points): from 7 s (bands at 15 k-points) to 32 s (bands at 165 k-points) on 16 vCPUs (Intel Xeon), summing to 1.9 min.", "r²SCAN+SOC single point with band energies, 2 runs (8 atoms, 80 k-points): 21 s (bands at 10 k-points) and 22 s (bands at 6 k-points) on 4 vCPUs (Intel Xeon).", "Gaussian-process model of a hybrid's correction to the bands, 3 runs: 1 to 2 s each on 4 vCPUs (AMD EPYC), summing to 5 s.", "HSE06+SOC single point with band energies, 2 runs (8 atoms, 36 k-points, light settings): 55 s (bands at 17 k-points) and 1.9 min (bands at 21 k-points) on 16 vCPUs (Intel Xeon).", "r²SCAN+SOC single point with band energies, 8 runs (8 atoms, 80 k-points): from 27 s (bands at 170 k-points) to 36 s (bands at 171 k-points) on 16 vCPUs (Intel Xeon), summing to 4.4 min.", "BoltzTraP2, band interpolation and Boltzmann transport, 3 runs (8 atoms, 8 bands): from 57 s (943 irreducible k-points) to 91 s (1,762 irreducible k-points) on 4 vCPUs (AMD EPYC), summing to 3.8 min.", "Together these used 2.8 vCPU-hours."]}}